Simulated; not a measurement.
{"formula": "Li3PmSm2Te6", "space_group": "C2/m", "property": "effective masses", "method": {"name": "r²SCAN+rVV10 without spin–orbit coupling or phonons, as the bare bands' conductivity masses, averaged over each edge's carriers at 300 K", "program": "Our DFT code and BoltzTraP2 26.3.1", "known_error": "We have no test with 4f electrons in the core, and in our tests against HSE06 with spin–orbit coupling, r²SCAN's mean masses were 8% off for the electrons of 12 semiconductors and 13% off for the holes of nine, which were mostly too light."}, "notes": ["A carrier's mass is the harmonic mean over directions.", "The distance to the next band is the least at one k-point, among the states within 0.1 eV of the edge.", "Spin–orbit coupling on its heavy atoms can change the masses markedly.", "Real 4f levels, which are left out, can lie within the gap, and then take the place of a band edge.", "Coordinates of k are in the reciprocal axes of the conventional cell.", "The remaining notes are on the crystal's structure and ground state.", "Pm and Sm are calculated as trivalent, with their 4f electrons held in the core, so those moments and levels are left out. Their PAW files are pslibrary's, regenerated with an added f projector that was set by agreement with VASP.", "Sm's empty 4f level may really lie below the conduction band, and narrow the gap.", "Without spin–orbit coupling, a narrow gap in r²SCAN+rVV10 of a compound of Sb, Te, Hg or Tl can be too wide as well as too narrow.", "With spin–orbit coupling a gap in r²SCAN+rVV10 is usually too narrow, so it needn't be nearer the real one than the gap without.", "The ground state's values with spin–orbit coupling are our DFT code's without it, plus the changes that VASP finds in r²SCAN, since our DFT code can't add it with our PAW files that hold 4f electrons in the core."], "caution": "The crystal's structure or ground state is in some doubt; see the notes after the results.", "structure": {"cell": {"a": 7.614, "b": 13.19, "c": 7.486, "beta": 109.76}, "sites": [["Li", "2a", 0, 0, 0], ["Li", "4g", 0, 0.3335, 0], ["Pm", "2d", 0, 0.5, 0.5], ["Sm", "4h", 0, 0.1666, 0.5], ["Te", "4i", 0.2516, 0, 0.7599], ["Te", "8j", 0.2463, 0.1674, 0.2404]], "relaxed_in": "r²SCAN+rVV10", "starting_structure": "a calculated one from the Alexandria database"}, "values": {"electron_mass_mₑ": 0.38, "electron_masses_by_direction_mₑ": {"along a": 0.36, "along b": 0.36, "normal to the ab plane": 0.45}, "electron_density_of_states_mass_mₑ": 1.0, "effective_density_of_conduction_states_at_300_K_per_cm3": 2.6e+19, "conduction_bottom_at": "zone-boundary point k = (0.5, 0.5, −0.5)", "distance_to_the_next_conduction_band_eV": 0.39, "hole_mass_mₑ": 0.53, "hole_masses_by_direction_mₑ": {"normal to the ab plane": 0.24, "along b": 1.4, "along a": 1.4}, "hole_density_of_states_mass_mₑ": 1.0, "effective_density_of_valence_states_at_300_K_per_cm3": 2.7e+19, "valence_top_at": "Γ", "distance_to_the_next_valence_band_eV": 0.04}, "ground_state": {"method": "r²SCAN+rVV10", "program": "our DFT code", "energy_above_hull_meV_per_atom": 0, "magnetic_order_without_4f_moments": "none"}, "notes_on_the_results": {"notes": ["The remaining notes are on the crystal's structure and ground state.", "The ground state's band edges weren't searched for again with spin–orbit coupling, so its gap with that may be too wide."]}, "run_times": {"this_property": ["Our DFT code, r²SCAN+rVV10 single point with band energies, 6 runs (12 atoms, 3×3×3 k-mesh): from 11 s (bands at 55 k-points) to 30 s (bands at 86 k-points) on 16 vCPUs (Intel Xeon), summing to 2.2 min.", "BoltzTraP2, band interpolation and Boltzmann transport (12 atoms, 5 bands, 659 irreducible k-points): 35 s on 4 vCPUs (AMD EPYC).", "Together these used 38 vCPU-minutes."]}}